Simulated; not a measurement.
{"formula": "LuAuAl", "space_group": "P-62m", "property": "barrier to an atom's migration", "of": {"atom": "Au", "mechanism": "vacancy", "path": "the easiest that leads in all three directions"}, "method": {"name": "r²SCAN in a supercell, on paths from nudged elastic bands in the learned potential PET-MAD", "program": "The DFT code, with UPET 0.3.1 and ASE 3.30 for the paths", "known_error": ""}, "notes": ["The barrier is the least energy, above the lowest form of one isolated vacancy, at which the hops that were found join into one network in three directions. The energy to make the vacancy, its binding to other defects, and zero-point motion are left out.", "The supercell has 54 atoms and repeats every 10.8 Å, with the crystal's lattice held. The vacancy is neutral, since the crystal is a metal.", "The potential's own figures and the size corrections come from structures that the learned potential PET-MAD relaxed and DFT didn't. The potential was trained on r²SCAN.", "Each energy has its own size correction, for the strain between the defect and its periodic copies, which the potential finds in a cell of 324 atoms.", "The limiting hop is that of DFT's path, and needn't be the one that sets the potential's own barrier.", "An element's sites are numbered in the order in which the structure lists them.", "The search follows a limited number of forms and hops, and can miss a lower path.", "Fixed settings of the search for hops, unless a run says otherwise: BFGS relaxes the defect's forms to 0.015 eV/Å or for 150 steps, whichever comes first. Each hop is first relaxed halfway along, in up to 5 of the roomiest ways past the atoms in between. Only hops that may bear on a barrier, and a few more, get a band, by one of those ways. Another way gets one only if its middle lies below that band's top, so a lower way can be missed. A band starts with 5 to 9 images between its ends, and has springs of 1 eV/Å² and the improved tangent. FIRE moves it to 0.3 eV/Å or for 25 steps, and then, with its top image climbing and looser limits for the others, to 0.04 eV/Å or for 80 steps. A band that passes a resting place is split there. A top image that hasn't settled is then moved on its own, by BFGS. A hop is given up if its ends relax to other places, if over 0.12 eV/Å is left on its top image, or if an atom jumps over 2.2 Å between images. In a larger cell BFGS relaxes each form and saddle to 0.01 eV/Å or for 110 steps, with a saddle kept from moving along its unstable mode, or along its band if none is found. It counts as lost there if its fastest atom's distance to one of its 4 nearest neighbours changes by over 0.3 Å. Any band still running 120 minutes into the search is stopped, and so is any relaxation at 180 minutes.", "Fixed settings of the denser bands in PET-MAD: up to 12 hops that still have no saddle, and may decide the easiest path or the barrier that was asked for, get such bands from two starts, and keep the lower. Those have 7 to 35 images between their ends, whatever number the run has set, and springs of 5 eV/Å². FIRE moves them whole for up to 250 steps, and only then do their top images climb, by BFGS. They are given up 220 minutes into the search, and in this potential the search's other two limits on time are 180 minutes longer than usual.", "Fixed settings of DFT's correction of a hop: it takes up to 10 quasi-Newton steps, which start from the potential's force constants and move no atom over 0.2 Å. They end once the next is predicted to change the energy by under 0.02 eV, or 0.06 after the last that is allowed, and that change is added. A saddle whose first forces reach 0.15 eV/Å (rms) is also tested by a step off it, if any step is left.", "The values leave out spin–orbit coupling."], "caution": "Some of these results are doubtful; see the notes after them.", "values": {"barrier_in_all_three_directions_eV": 3.95, "hops_calculated_in_DFT": [{"between": "Au2 and Au1", "length_Å": 4.59, "saddle_above_the_lowest_form_eV": 3.95}, {"between": "Au2 and Au2", "length_Å": 4.05, "direction": "along c", "saddle_above_the_lowest_form_eV": 4.14}, {"between": "Au2 and Au2", "length_Å": 5.77, "saddle_above_the_lowest_form_eV": 4.42}], "neighbours_of_the_moving_atom": {"at_the_limiting_saddle": "1 Al at 2.32 Å and 2 Lu at 2.57 to 2.62 Å", "nearest_other_atom_there": "Al at 2.76 Å", "nearest_Al_there_had_they_not_moved": "1.70 Å", "nearest_Al_when_it_is_on_its_lattice_site": "6 at 2.66 Å"}, "size_correction_in_the_barrier_eV": 0.05, "by_the_learned_potential_alone": {"barrier_in_all_three_directions_eV": 3.74, "energies_along_the_limiting_hop_without_size_correction_eV": [0.0, 0.41, 1.36, 2.52, 3.19, 3.55, 3.72, 3.16, 1.92, 0.89, 0.44], "limiting_hop_bows_by_Å": 0.6}}, "structure": {"cell": {"a": 7.129, "c": 4.048}, "sites": [["Lu", "3f", 0.4144, 0, 0], ["Au", "1a", 0, 0, 0], ["Au", "2d", "1/3", "2/3", 0.5], ["Al", "3g", 0.7577, 0, 0.5]], "relaxed_in": "r²SCAN", "starting_structure": "a calculated one from the Materials Project"}, "ground_state": {"method": "r²SCAN", "program": "dft", "energy_above_hull_meV_per_atom": 0, "magnetic_order": "none"}, "notes_on_the_results": {"notes": ["As the potential relaxes it, without DFT, the vacancy is lowest at Au2. It is 0.45 eV higher at Au1.", "For the vacancy, DFT's energy is that of a structure which the potential relaxed and DFT didn't, since DFT's forces on it were already small. Only hops between Au's own sites were tried, though in an alloy a path through another element's may be lower.", "On the potential's vacancy and saddle, r²SCAN found forces of 0.11 eV/Å (rms). Relaxing the saddle in r²SCAN moved atoms by up to 0.06 Å. That took 1 step for the saddle.", "Of 5 candidate hops, the potential has a finished band for each. With no correction for the cell's size, it has the limiting hop's top at 3.72 eV. The lowest hops that this calculation left to the potential are one from Au2 to Au2, of 4.12 Å along ⟨1 −1 0⟩, with its top at 2.74 eV; one from Au1 to Au1, of 4.05 Å along c, at 3.23 eV.", "The easiest path, which crosses the crystal in the ab plane, takes 2.85 eV, by a calculation that rests partly on structures which only the potential relaxed.", "The potential's own barrier is rough, as any over 3 eV is, since a potential learns few cells that are so squeezed.", "In the supercell the potential has 2.74 eV for the saddle that limits its own easiest path, and on the same structures, with no atom moved, a second potential, PET-OMat, has 2.84 eV."]}, "run_times": {"this_property": ["The learned potential PET-MAD, relaxations and nudged elastic bands for a vacancy's hops, then single points of the smaller cell in PET-OMat (53 atoms, at least 5 paths, minima and saddles relaxed again with 323 atoms): 3.7 min on 16 vCPUs (AMD EPYC).", "The learned potential PET-MAD, finite-difference Hessian to precondition DFT's steps, 4 runs (53 atoms): 33 to 43 s each on 4 vCPUs (AMD EPYC), summing to 2.6 min.", "r²SCAN single point, 8 runs (53 atoms, 4×4×4 k-mesh): 33 s to 5.3 min each on 16 vCPUs, summing to 26 min.", "Together these used 8.0 vCPU-hours."]}}